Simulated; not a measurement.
{"formula": "Y4Fe3Ga16", "space_group": "P4/mmm", "property": "magnetic ground state among collinear orders", "method": {"name": "r²SCAN", "program": "dft", "known_error": "On metals of V to Ni other than oxides and halides in our tests, it told rightly whether a magnet has a net moment or is an antiferromagnet in 82 of 96, made strong magnets' net moments 14% too large on average, and gave moments to 13 of 22 that have no magnetic order. Its competing phases and elements may have used any of our builds. Put on one zero, their energies agreed within 0.13 meV per atom in nine of ten, but about one magnetic run in fifty ended in another state."}, "notes": ["The moments are spins alone, and a site's is that within a sphere whose radius is about 0.4 of its atom's shortest bond.", "A label such as Fe1 counts that element's sites, in the structure's order.", "r²SCAN puts the magnetic metals Cr, Fe and Co too low in energy beside many of their compounds, so one that has been made can seem unstable, most of all where that element is among its competing phases.", "Plain r²SCAN's moments in the antiferromagnetic metals that we tested were about right where the measured ones are large, but 1 to 2 μB too high where those are about 2 μB or less. Plain r²SCAN also gives moments, small or large, to many metals that have no magnetic order."], "caution": "Some of these results are doubtful; see the notes after them.", "values": {"magnetic_order": "antiferromagnetic", "kind_of_order_is_decided_in_this_method": true, "net_moment_μB_per_formula_unit": 0.0, "site_moments_μB": {"Fe1": [2.18, -2.18], "Fe2": [2.06, -2.06]}, "list_of_orders": [{"order": "the ground state's order (spins opposed in all of the Fe2–Fe2 pairs at 4.26 Å and half of the Fe1–Fe2 pairs at 6.32 Å)", "energy_meV_per_magnetic_atom": -91}, {"order": "spins opposed in none of the Fe2–Fe2 pairs at 4.26 Å and all of the Fe1–Fe2 pairs at 6.32 Å", "energy_meV_per_magnetic_atom": -19.5}, {"order": "spins opposed in none of the Fe2–Fe2 pairs at 4.26 Å and half of the Fe1–Fe2 pairs at 6.32 Å", "energy_meV_per_magnetic_atom": -18.4}, {"order": "parallel spins", "energy_meV_per_magnetic_atom": 0}]}, "structure": {"cell": {"a": 6.025, "c": 11.132}, "sites": [["Y", "4i", 0, 0.5, 0.1918], ["Fe", "1a", 0, 0, 0], ["Fe", "2e", 0, 0.5, 0.5], ["Ga", "2g", 0, 0, 0.2208], ["Ga", "2h", 0.5, 0.5, 0.1953], ["Ga", "4j", 0.2841, 0.2841, 0], ["Ga", "8r", 0.2487, 0.2487, 0.3838]], "relaxed_in": "r²SCAN", "starting_structure": "a calculated one from the Alexandria database"}, "ground_state": {"method": "r²SCAN", "program": "dft", "energy_above_hull_meV_per_atom": 10}, "notes_on_the_results": {"notes": ["By their coarse meshes of k-points, the list's energies can be several meV off.", "Spins are opposed in all of the Fe2–Fe2 pairs at 4.26 Å and in none of the Fe1–Fe1 pairs at 6.03 Å.", "This is the lowest state found from 12 collinear starts. The list's distances and energies, per Fe, are from rougher runs with fewer k-points, on the structure relaxed from parallel spins. With the two compared states relaxed and with the full k-points, this state lies 89 meV per Fe below parallel spins. The list leaves out further states, from +2.3 up.", "In its magnetic order, a distortion shifts atoms by up to 0.01 Å, which is averaged out in the structure that is given."]}}